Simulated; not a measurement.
{"formula": "Ru4AuAl5", "space_group": "P4/mmm", "property": "optical response and colour of a metal", "method": {"name": "r²SCAN", "program": "dft", "known_error": "In our tests on 21 metals, its reflectance near 633 nm missed the measured one by 4 percentage points in the median, but by 19 to 28 in copper, TiN and AuAl₂, and in an earlier test by 38 in VN."}, "notes": ["The spectrum is that of independent particles, without local fields or spin–orbit coupling. The free electrons' damping isn't calculated, but taken as 0.1 eV. The transitions between bands are smeared by 0.1 eV, and their lifetimes, which would smooth peaks and dips, are left out.", "A reflectance is a flat surface's at normal incidence, and the colour is that of its mirror reflection in daylight. They and ε are means over polarisations. The film is free-standing and has that mean ε, and the sunlight is AM1.5G. The sphere is far smaller than the wavelength, and a value for a range is a mean over photon energy. The dip is the lowest clear local minimum from 390 to 750 nm, and its place is only rough.", "The lowest plasmon is taken as the first energy at which ε₁ rises through zero with an ε₂ under 2, or under 5 if that zero is sharp. The strongest peak of energy loss can lie far higher. Over 8 eV ε₁ often grazes zero, so the plasmon can be many eV wide, and another zero could have counted. Its energy hasn't been tested against measurement."], "values": {"unscreened_plasma_energy_of_free_electrons_eV": 5.79, "least_unscreened_plasma_energy_over_polarisations_eV": 4.56, "polarisation_of_plasmon_and_onset": "across c", "lowest_plasmon_eV": 22.3, "interband_onset_eV": null, "reflectance_percent": {"450 nm": 42, "550 nm": 41, "633 nm": 38, "650 nm": 39}, "permittivity_at_633_nm": {"ε1": 1.7, "ε2": 9.3}, "dip_in_reflectance": {"wavelength_nm": 630, "reflectance_percent": 38}, "interband_ε2": {"0.5 eV": 52, "0.75 eV": 20, "1 eV": 12, "1.25 eV": 12, "1.5 eV": 7.0, "2 eV": 9.3, "3 eV": 9.5, "5 eV": 7.5}, "colour_CIELAB": {"L*": 70, "a*": -3, "b*": -1, "C*": 3}, "sunlight_absorbed_by_an_opaque_piece_percent": 41, "daylight_through_a_10_nm_film_percent": 37, "width_of_hyperbolic_range_eV": 0.0, "absorption_of_a_small_sphere_in_water_um2_per_um3": {"400 to 700 nm": 20, "700 to 1350 nm": 9.5}, "mean_interband_ε2_from_800_to_2500_nm": 17}, "structure": {"cell": {"a": 3.04, "c": 14.864}, "sites": [["Ru", "2g", 0, 0, 0.2009], ["Ru", "2g", 0, 0, 0.4008], ["Au", "1a", 0, 0, 0], ["Al", "1d", 0.5, 0.5, 0.5], ["Al", "2h", 0.5, 0.5, 0.1161], ["Al", "2h", 0.5, 0.5, 0.3044]], "relaxed_in": "r²SCAN", "starting_structure": "a calculated one from the Alexandria database"}, "ground_state": {"method": "r²SCAN", "program": "dft", "energy_above_hull_meV_per_atom": 39, "magnetic_order": "none"}, "notes_on_the_results": {"notes": ["The free electrons' plasma energy is 5.79 eV (6.3 across c and 4.6 along c). The plasmon is given for light polarised across c, where the crystal conducts best. That polarisation's ε₁ first rises through zero at 1.92 eV, but with an ε₂ of 8.4 that is too damped to count as a plasmon. The lowest zero that is sharp, or has little loss, is the plasmon at 22.30 eV.", "Up to 8 eV, the mean ε₂ of the transitions between bands has a local peak of 12 at 2.4 eV. For light polarised across c, the ε₂ of the transitions between bands is already over 1 at 0.3 eV, the lowest energy that is looked at, so no onset is given. A clear window, in which it stays under 1 just above the plasmon, is looked for only where the plasmon lies under 5 eV.", "Between 0.5 and 5 eV, a small sphere of it in water absorbs with its most prominent peak at 1.74 eV, where its cross-section for each volume is 21 μm² per μm³ and ε is −4.0 + 8.0i for the polarisation that absorbs most. By 5 eV that cross-section has risen further, to 53. The sphere's plasmon needs ε₁ near −3.5 and a small ε₂.", "From 5.02 eV to 5.49 eV, ε₁ is negative for one polarisation and positive for another, and that is the widest of several such stretches. But to count as hyperbolic it has to be larger in size than ε₂ in both, and no such range is 0.05 eV wide. Within that stretch it comes nearest at 5.36 eV, where ε is 2.7 + 6.1i across c and −1.3 + 6.7i along c."]}, "run_times": {"this_property": ["r²SCAN single point with independent-particle optics (10 atoms, 392 k-points, 115 bands, k·p interpolation between the k-points): 73 s on 4 vCPUs (AMD EPYC)."]}}